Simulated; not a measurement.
{"material": "amorphous Al₃₄Ge₃₁Si₃₀Sr₅ oxide", "nominal_atomic_percent": {"Al": 12.23, "Ge": 11.15, "O": 64.03, "Si": 10.79, "Sr": 1.8}, "how_its_cells_were_made": "The learned potential PET-MAD-S 1.6 cooled 6 melts of about 99 atoms (starting temperature 4000 to 4400 K) at 87 to 96 K/ps, with its pressure corrected to DFT's, to 45% of their starting temperature, and then to 300 K in a few ps. VASP, in r²SCAN+rVV10 without spin, then relaxed each glass's atoms and volume at 0 K. Springs kept the hot anions from pairing. So fast a quench leaves more disorder than a real glass has, and the composition may really crystallise or unmix.", "cells": 6, "density": {"method": "The volume that VASP's r²SCAN+rVV10 gave after the learned potential's quench.", "known_error": "It was 4% from the measured density (root mean square) in 45 oxide glasses and dense films.", "g_per_cm3": 3.24}, "thermal_conductivity": {"method": "Calculated by the harmonic theory of Allen and Feldman, in r²SCAN+rVV10 without spin, by our plane-wave PAW DFT code. That relaxed each cell's atoms again at its volume, to 0.003 eV/Å, and found its force constants by perturbation theory, at 500 eV and Γ. They were interpolated to 4×4×4 wavevectors, with the long-ranged forces of the Born charges. A mode's diffusivity sums its couplings to the others by the heat flux, and we gave that sum's delta function a Gaussian's standard deviation of 1.3 to 1.4 meV, which is four spacings of the lower half of the modes. The modes have Bose–Einstein statistics, and the structure is frozen at every temperature. Anharmonicity, the long free paths of sound waves, any electrons' heat and a film's interfaces are left out.", "known_error": "It usually reads low, and it failed its check on films. For about 55 bulk oxide glasses at room temperature, it gave a median 0.8 of the measured value, and 0.65 to 1.1 for eight in ten. About a quarter of those were measured as diffusivities, which we multiplied by our own heat capacities. For 19 oxide and nitride films the median was 0.8 too, but that range was 0.5 to 1.6, and it predicted the changes between one laboratory's films no better than assuming none. In–Zn and In–Ga–Zn oxides read 0.45 to 0.75, and no oxide of Hf or Zr could be checked. Other temperatures are nearly unchecked, and the cold values can be much lower still, as Si₃N₄'s was at 100 K.", "numerical_tests": "In tests on three to fourteen oxide cells each, other k-points, a higher cutoff or HSE06 moved the value at 300 K by under 2%. Twice the atoms moved Al₂O₃'s by 2%, and SiO₂'s by −1 ± 8%. VASP's force constants, with our own sum, agreed within 3% in two cells.", "at_300_k_w_per_m_k": 0.768, "its_standard_error_over_the_cells": 0.03, "by_cell_at_300_k_w_per_m_k": {"1": 0.704, "2": 0.705, "3": 0.824, "4": 0.791, "5": 0.86, "6": 0.727}, "thermal_diffusivity_at_300_k_mm2_per_s": 0.383, "by_temperature_w_per_m_k": {"100 K": 0.402, "150 K": 0.548, "200 K": 0.647, "250 K": 0.717, "300 K": 0.768, "400 K": 0.837, "500 K": 0.878, "600 K": 0.904}}, "minimum_thermal_conductivity": {"method": "Cahill and Pohl's formula, for comparison, with the speeds of sound from Voigt's averages of VASP's r²SCAN+rVV10 elastic constants. For those a learned potential proposed how the ions follow a strain.", "known_error": "For about 75 oxides and nitrides, the value at 300 K was a median 1.0 times the measured one, and 0.7 to 1.6 for eight in ten. Such cells' Young's moduli average about a fifth under the measured ones, so the speeds are probably a tenth low.", "longitudinal_and_transverse_speeds_km_per_s": [5.3, 3.05], "at_300_k_w_per_m_k": 0.99, "at_high_temperature_w_per_m_k": 1.1}, "thermodynamics": {"method": "Our harmonic sums over the same r²SCAN+rVV10 modes of our DFT code, at constant volume.", "known_error": "They weren't checked against measurements. They leave out anharmonicity, expansion, the glass transition and the configurational entropy.", "heat_capacity_j_per_g_k": {"100 K": 0.235, "150 K": 0.361, "200 K": 0.466, "250 K": 0.551, "300 K": 0.62, "400 K": 0.72, "500 K": 0.784, "600 K": 0.826}, "vibrational_entropy_at_300_k_j_per_k_and_mole_of_atoms": 16.1, "zero_point_energy_mev_per_atom": 89.8}, "vibrations": {"method": "Our sums over the same harmonic r²SCAN+rVV10 modes and Allen–Feldman diffusivities of our DFT code, with the cells pooled. A participation ratio is 1 where all atoms share a mode's energy equally.", "known_error": "They weren't checked against measurements. In four cells of various glasses, VASP's wavenumbers agreed within about 5 cm⁻¹ (root mean square). So small a cell describes the lowest band poorly, and overstates a localised mode's participation ratio.", "columns": ["per cent of the modes", "their mean diffusivity in mm²/s", "per cent of the conductivity at 300 K", "their mean participation ratio at Γ", "per cent of the infrared intensity at Γ, by the Born charges of every cell"], "by_wavenumber_per_cm": {"0 to 100": [6.8, 0.715, 19.1, 0.32, 0.5], "100 to 200": [14.4, 0.537, 29.5, 0.41, 1.7], "200 to 300": [14.6, 0.422, 21.9, 0.44, 5.2], "300 to 400": [12.7, 0.323, 13.2, 0.42, 7.0], "400 to 500": [9.8, 0.218, 6.0, 0.35, 7.7], "500 to 600": [8.5, 0.196, 3.9, 0.27, 9.0], "600 to 700": [7.9, 0.189, 2.9, 0.25, 9.4], "700 to 800": [5.9, 0.142, 1.3, 0.17, 9.9], "800 to 900": [5.4, 0.118, 0.7, 0.1, 13.8], "900 to 1000": [6.1, 0.144, 0.8, 0.12, 15.1], "1000 to 1100": [5.0, 0.17, 0.6, 0.11, 13.0], "1100 to 1200": [2.7, 0.177, 0.2, 0.07, 7.3], "1200 to 1300": [0.1, 0.038, 0.0, 0.03, 0.3]}}, "dielectric_response": {"method": "Perturbation theory in r²SCAN+rVV10 by our DFT code, on a shifted 2×2×2 mesh, with the ions' part from the harmonic modes at Γ. One soft mode can dominate that part in a cell, so these are medians over every cell.", "known_error": "These weren't themselves checked against measurements. In 356 oxide cells both constants were a median 2% above those of a method in VASP, whose static constant erred by about 25% against measured oxides. That one was 1.6 to 1.8 times too high for five of nine films with much La or Zr, and only 0.4 to 0.6 of the four highest measured constants, those of Nb₂O₅, SrTa₂O₆, LaLuO₃ and a bismuth borate.", "electronic_dielectric_constant": 2.55, "static_dielectric_constant": 6.04, "mean_born_charges_e": {"Al": 2.73, "Ge": 3.28, "O": -1.7, "Si": 3.19, "Sr": 2.45}}, "run_times": ["r²SCAN+rVV10 relaxation, perturbation theory with a field and Allen–Feldman sums in our DFT code, 6 runs (97 to 100 atoms): 389 to 539 s each on 16 vCPUs (AMD EPYC)."]}